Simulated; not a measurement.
{"formula": "Mn2P5O16", "space_group": "P2/c", "property": "magnetic ground state among collinear orders", "method": {"name": "r²SCAN+U (U = 1.7 eV on Mn)", "program": "dft", "known_error": "On oxides and halides with a U in our tests, it told rightly whether a magnet has a net moment or is an antiferromagnet in 158 of 184, missed measured ordered moments by 0.3 μB on average, and gave an order to 10 of 11 that really have none. Its competing phases and elements may have used one too. Put on one zero, their energies agreed within 0.13 meV per atom in nine of ten, but about one magnetic run in fifty ended in another state."}, "notes": ["The moments are spins alone, and a site's is that within a sphere whose radius is about 0.4 of its atom's shortest bond.", "In our tests on oxides, the gap in r²SCAN with a U missed measured ones by 0.5 eV on average, and was about as often too wide as too narrow."], "caution": "Some of these results are doubtful; see the notes after them.", "values": {"magnetic_order": "ferromagnetic", "kind_of_order_is_decided_in_this_method": false, "net_moment_μB_per_formula_unit": 7.0, "magnetisation_T": 0.27, "site_moments_μB": {"Mn": 3.03}, "list_of_orders": [{"order": "parallel spins", "energy_meV_per_magnetic_atom": 0}, {"order": "spins opposed in none of the Mn–Mn pairs at 4.88 Å, none at 4.89 Å, all at 6.05 Å and all at 6.61 Å", "energy_meV_per_magnetic_atom": 0.7}, {"order": "spins opposed in all of the Mn–Mn pairs at 4.88 Å, all at 4.89 Å, all at 6.05 Å and none at 6.61 Å", "energy_meV_per_magnetic_atom": 2.0}, {"order": "spins opposed in all of the Mn–Mn pairs at 4.88 Å, all at 4.89 Å, none at 6.05 Å and all at 6.61 Å", "energy_meV_per_magnetic_atom": 2.4}]}, "structure": {"cell": {"a": 4.918, "b": 6.61, "c": 18.838, "beta": 90.14}, "sites": [["Mn", "4g", 0.2508, 0.1768, 0.4068], ["P", "2e", 0, 0.2518, 0.25], ["P", "4g", 0.2399, 0.1272, 0.5762], ["P", "4g", 0.2628, 0.4561, 0.1312], ["O", "4g", 0.0538, 0.0558, 0.9298], ["O", "4g", 0.0662, 0.3514, 0.0828], ["O", "4g", 0.1467, 0.131, 0.3048], ["O", "4g", 0.2052, 0.4039, 0.2124], ["O", "4g", 0.2191, 0.3099, 0.6334], ["O", "4g", 0.3478, 0.2168, 0.5084], ["O", "4g", 0.4242, 0.0247, 0.1126], ["O", "4g", 0.44, 0.4193, 0.3827]], "relaxed_in": "r²SCAN+U (U = 1.7 eV on Mn)", "starting_structure": "a calculated one from the Materials Project"}, "ground_state": {"method": "r²SCAN+U", "program": "dft", "energy_above_hull_meV_per_atom": 14}, "notes_on_the_results": {"notes": ["By their coarse meshes of k-points, the list's energies can be several meV off.", "The magnetic order is undecided, since the lowest states are too close to rank with confidence. One of them has opposed spins and no net moment, and the values are for another.", "This is the lowest state found from 18 collinear starts. The list's distances and energies, per Mn, are from rougher runs with fewer k-points, on the structure relaxed from parallel spins. With the full k-points, and relaxed only where that promised a gain, the best other state lies 0.7 meV per Mn higher. The gap depends on the order: in r²SCAN+U and on the same k-points, another state, with opposed spins and no net moment, has a gap that is 0.05 eV wider. The list leaves out further states, from +3.2 up.", "The electrons with a U may settle in several states, and this is the lowest that a search found in this cell."]}}